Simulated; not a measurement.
{"formula": "BaTa3Se6", "space_group": "P6_3/mcm", "property": "optical response and colour of a metal", "method": {"name": "r²SCAN+rVV10", "program": "dft", "known_error": "In our tests on 21 metals, its reflectance near 633 nm missed the measured one by 4 percentage points in the median, but by 19 to 28 in copper, TiN and AuAl₂, and in an earlier test by 38 in VN."}, "notes": ["The spectrum is that of independent particles, without local fields or spin–orbit coupling. The free electrons' damping isn't calculated, but taken as 0.1 eV. The transitions between bands are smeared by 0.1 eV, and their lifetimes, which would smooth peaks and dips, are left out.", "A reflectance is a flat surface's at normal incidence, and the colour is that of its mirror reflection in daylight. They and ε are means over polarisations. The film is free-standing and has that mean ε, and the sunlight is AM1.5G. The sphere is far smaller than the wavelength, and a value for a range is a mean over photon energy. The dip is the lowest clear local minimum from 390 to 750 nm, and its place is only rough.", "The lowest plasmon is taken as the first energy at which ε₁ rises through zero with an ε₂ under 2, or under 5 if that zero is sharp. The strongest peak of energy loss can lie far higher."], "structure": {"cell": {"a": 6.023, "c": 16.471}, "sites": [["Ba", "2b", 0, 0, 0], ["Ta", "2a", 0, 0, 0.25], ["Ta", "4c", "1/3", "2/3", 0.25], ["Se", "12k", 0.3381, 0, 0.1499]], "relaxed_in": "r²SCAN+rVV10", "starting_structure": "a guess, made by putting other elements into another crystal's structure, and relaxing or resizing it with learned potentials"}, "values": {"unscreened_plasma_energy_of_free_electrons_eV": 1.95, "least_unscreened_plasma_energy_over_polarisations_eV": 1.14, "polarisation_of_plasmon_and_onset": "across c", "lowest_plasmon_eV": 0.73, "interband_onset_eV": null, "width_of_clear_window_above_plasmon_eV": 0.92, "reflectance_percent": {"450 nm": 33, "550 nm": 36, "633 nm": 30, "650 nm": 31}, "permittivity_at_633_nm": {"ε1": 11, "ε2": 4.0}, "dip_in_reflectance": {"wavelength_nm": 490, "reflectance_percent": 30}, "interband_ε2": {"0.5 eV": 0.15, "0.75 eV": 0.0, "1 eV": 0.0, "1.25 eV": 0.0, "1.5 eV": 0.07, "2 eV": 3.8, "3 eV": 7.4, "5 eV": 10}, "colour_CIELAB": {"L*": 64, "a*": -2, "b*": 2, "C*": 3}, "sunlight_absorbed_by_an_opaque_piece_percent": 72, "daylight_through_a_10_nm_film_percent": 46, "width_of_hyperbolic_range_eV": 0.16, "absorption_of_a_small_sphere_in_water_um2_per_um3": {"400 to 700 nm": 7.9, "700 to 1350 nm": 0.47}, "mean_interband_ε2_from_800_to_2500_nm": 0.02}, "ground_state": {"method": "r²SCAN+rVV10", "program": "dft", "energy_above_hull_meV_per_atom": 0, "magnetic_order": "none"}, "notes_on_the_results": {"notes": ["The free electrons' plasma energy is 1.95 eV (2.3 across c and 1.1 along c). The plasmon is given for light polarised across c, where the crystal conducts best. With the transitions between bands, the lowest plasmon lies at 0.73 eV, where that polarisation's ε₁ rises through zero and ε₂, with the free electrons' part, is 1.3. By axis, the lowest plasmons are: 0.73 eV across c and 0.48 eV along c.", "Up to 8 eV, the mean ε₂ of the transitions between bands has local peaks of 9.3 at 2.3 eV, 8.7 at 2.9 eV and 13 at 4.7 eV. For light polarised across c, the ε₂ of the transitions between bands is already over 1 at 0.3 eV, the lowest energy that is looked at, so no onset is given. But it falls under 1 higher up. Counting only energies below 5 eV, it stays there longest from 0.40 eV, and that stretch ends at 1.65 eV. It stays under 1 from the plasmon up to 1.65 eV, which is a clear window of 0.92 eV.", "At 633 nm, depending on the polarisation, it reflects 34% across c and 24% along c, a contrast of 10 points.", "Between 0.5 and 5 eV, a small sphere of it in water absorbs with its most prominent peak at 0.64 eV, where its cross-section for each volume is 23 μm² per μm³ and ε is −3.2 + 1.9i for the polarisation that absorbs most. By 5 eV that cross-section has risen further, to 35. The sphere's plasmon needs ε₁ near −3.5 and a small ε₂.", "From 0.51 eV to 0.67 eV the crystal is hyperbolic: ε₁ is negative for one polarisation and positive for another, and in both larger in size than ε₂. The loss matters least at 0.55 eV, where ε is −8.0 + 3.0i across c and 2.0 + 0.77i along c. Its lower end is set by the positive ε₁, and just beyond it ε is 0.70 + 1.0i along c. Its upper end is set by the negative ε₁, and just beyond it ε is −1.6 + 1.6i across c."]}, "run_times": {"this_property": ["r²SCAN+rVV10 single point with independent-particle optics (20 atoms, 147 k-points, 328 bands, k·p interpolation between the k-points): 92 s on 16 vCPUs (Intel Xeon)."]}}